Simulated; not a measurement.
{"formula": "CaPdF5", "space_group": "Immm", "property": "magnetic ground state among collinear orders", "method": {"name": "r²SCAN", "program": "dft", "known_error": "On insulators without a U in our tests, it told rightly whether a magnet has a net moment or is an antiferromagnet in 124 of 135, missed measured ordered moments by 0.4 μB on average, and gave an order to 9 of 22 that really have none. Its competing phases and elements may have used any of our builds. Put on one zero, their energies agreed within 0.13 meV per atom in nine of ten, but about one magnetic run in fifty ended in another state."}, "notes": ["The moments are spins alone, and a site's is that within a sphere whose radius is about 0.4 of its atom's shortest bond."], "caution": "Some of these results are doubtful; see the notes after them.", "values": {"magnetic_order": "antiferromagnetic", "kind_of_order_is_decided_in_this_method": true, "net_moment_μB_per_formula_unit": 0.0, "site_moments_μB": {"Pd": [0.4, -0.4]}, "list_of_orders": [{"order": "the ground state's order (spins opposed in all of the Pd–Pd pairs at 4.15 Å, half at 5.60 Å and none at 6.36 Å)", "energy_meV_per_magnetic_atom": -69}, {"order": "spins opposed in all of the Pd–Pd pairs at 4.15 Å, half at 5.60 Å and all at 6.36 Å", "energy_meV_per_magnetic_atom": -67}, {"order": "spins opposed in none of the Pd–Pd pairs at 4.15 Å, all at 5.60 Å and none at 6.36 Å (0.2 μB on Pd)", "energy_meV_per_magnetic_atom": -17.4}, {"order": "parallel spins (0.2 μB on Pd)", "energy_meV_per_magnetic_atom": -17.4}, {"order": "no moments", "energy_meV_per_magnetic_atom": 0}]}, "structure": {"cell": {"a": 4.161, "b": 6.363, "c": 8.238}, "sites": [["Ca", "2a", 0, 0, 0], ["Pd", "2c", 0.5, 0.5, 0], ["F", "2d", 0.5, 0, 0.5], ["F", "4h", 0, 0.3094, 0.5], ["F", "4i", 0, 0, 0.2644]], "relaxed_in": "r²SCAN", "starting_structure": "a calculated one from the Alexandria database"}, "ground_state": {"method": "r²SCAN", "program": "dft", "energy_above_hull_meV_per_atom": 56}, "notes_on_the_results": {"notes": ["By their coarse meshes of k-points, the list's energies can be several meV off.", "Another structure of this formula, one built by analogy with a form of CaNiF₅, in space group C2/c, lies 31 meV per atom below the crystal.", "Spins are opposed in all of the Pd–Pd pairs at 4.16 Å and in half at 5.61 Å. The spins form alternating (101) layers, 3.7 Å apart. The pairs that F bridges at over 140° are Pd–F–Pd at 4.16 Å (180°), all opposed.", "This is the lowest state found from eight collinear starts. The list's distances and energies, per Pd, are from rougher runs with fewer k-points, on the structure relaxed from parallel spins. With the two compared states relaxed and with the full k-points, this state lies 51 meV per Pd below the state without moments. In the list, the states at −17.4 and 0 are metals.", "Without a U, the gap in r²SCAN of a compound with moments on an open d shell can be several times too narrow."]}}